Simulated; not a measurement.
{"formula": "Ba2BiPdO6", "space_group": "C2/m", "property": "effective masses", "method": {"name": "r²SCAN without spin–orbit coupling or phonons, as the bare bands' conductivity masses, averaged over each edge's carriers at 300 K", "program": "The DFT code and BoltzTraP2 26.3.1"}, "notes": ["A carrier's mass is the harmonic mean over directions.", "The distance to the next band is the least at one k-point, among the states within 0.1 eV of the edge.", "The masses are averaged over magnetic domains.", "Spin–orbit coupling on its heavy atoms can change the masses markedly.", "The moments are held in their order, which a real crystal may have lost at 300 K. Another order, even of nearly the same energy, can halve or double a heavy mass.", "The remaining notes are on the crystal's structure and ground state.", "r²SCAN can choose the wrong magnetic order, or give one to a crystal that really has none."], "caution": "Some of these results are doubtful; see the notes after them.", "structure": {"cell": {"a": 11.638, "b": 5.665, "c": 5.243, "beta": 110.73}, "sites": [["Ba", "4i", 0.2689, 0, 0.7883], ["Bi", "2a", 0, 0, 0], ["Pd", "2d", 0, 0.5, 0.5], ["O", "4i", 0.1807, 0, 0.2524], ["O", "8j", 0.0668, 0.26, 0.7824]], "relaxed_in": "r²SCAN", "starting_structure": "a calculated one from the Alexandria database"}, "values": {"electron_mass_mₑ": 8.2, "electron_masses_by_direction_mₑ": {"at 8° from the normal to the ab plane": 5.8, "along b": 7.6, "at 8° from a": 16}, "electron_density_of_states_mass_mₑ": 6.6, "effective_density_of_conduction_states_at_300_K_per_cm3": 4.3e+20, "distance_to_the_next_conduction_band_of_its_spin_eV": 1.25, "hole_mass_mₑ": 3.1, "hole_masses_by_direction_mₑ": {"along c": 1.7, "along b": 2.8, "normal to the bc plane": 30}, "hole_density_of_states_mass_mₑ": 6.1, "effective_density_of_valence_states_at_300_K_per_cm3": 3.8e+20, "distance_to_the_next_valence_band_of_its_spin_eV": 0.0}, "ground_state": {"method": "r²SCAN", "program": "dft", "energy_above_hull_meV_per_atom": 112, "magnetic_order": "antiferromagnetic"}, "notes_on_the_results": {"notes": ["The gap of these bands, 0.34 eV, is well under HSE06's, 1.53, but HSE06 can overstate the gaps of such compounds, so either may be the nearer.", "The real crystal may be a metal, without these band edges.", "The magnetic cell is twice as large as the crystal's primitive cell. That folds the bands, so the next band can be the same one, brought from another wavevector.", "The remaining notes are on the crystal's structure and ground state.", "Without a U, the gap in r²SCAN of a compound with moments on an open d shell can be several times too narrow."], "on_the_method": {"known_error": "We have no test on magnets or on bands as narrow as its electrons' and holes', whose masses depend strongly on the functional, and whose real carriers often hop as small polarons."}}, "run_times": {"this_property": ["r²SCAN single point with band energies, 5 runs (20 atoms, 300 k-points, spin-polarised): from 51 s (bands at 91 k-points) to 1.8 min (bands at 320 k-points) on 16 vCPUs (AMD EPYC), summing to 7.0 min.", "BoltzTraP2, band interpolation and Boltzmann transport (20 atoms, 12 bands, 618 irreducible k-points): 11 s on 4 vCPUs (AMD EPYC).", "Together these used 1.9 vCPU-hours."]}}